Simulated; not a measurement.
{"formula": "ErSb2O4Cl", "space_group": "P4/mmm", "property": "effective masses", "method": {"name": "r²SCAN without spin–orbit coupling or phonons, as the bare bands' conductivity masses, averaged over each edge's carriers at 300 K", "program": "Our DFT code and BoltzTraP2 26.3.1", "known_error": "We have no test with 4f electrons in the core, and in our tests against HSE06 with spin–orbit coupling, r²SCAN's mean masses were 8% off for the electrons of 12 semiconductors and 13% off for the holes of nine, which were mostly too light."}, "notes": ["A carrier's mass is the harmonic mean over directions.", "The distance to the next band is the least at one k-point, among the states within 0.1 eV of the edge.", "Spin–orbit coupling on its heavy atoms can change the masses markedly.", "Real 4f levels, which are left out, can lie within the gap, and then take the place of a band edge.", "The remaining notes are on the crystal's structure and ground state.", "Er is calculated as trivalent, with its 4f electrons held in the core, so their moment and levels are left out. Its PAW file is pslibrary's, regenerated with an added f projector that was set by agreement with VASP.", "The gap in r²SCAN is typically 20 to 30% too narrow, by our tests.", "The ground state's values with spin–orbit coupling are our DFT code's without it, plus the changes that VASP finds in r²SCAN, since our DFT code can't add it with our PAW files that hold 4f electrons in the core."], "structure": {"cell": {"a": 3.754, "c": 8.761}, "sites": [["Er", "1a", 0, 0, 0], ["Sb", "2h", 0.5, 0.5, 0.2769], ["O", "4i", 0, 0.5, 0.157], ["Cl", "1b", 0, 0, 0.5]], "relaxed_in": "r²SCAN", "starting_structure": "a calculated one from the Open Quantum Materials Database"}, "values": {"electron_mass_mₑ": 0.29, "electron_masses_by_direction_mₑ": {"in the ab plane": 0.27, "along c": 0.36}, "electron_density_of_states_mass_mₑ": 0.29, "effective_density_of_conduction_states_at_300_K_per_cm3": 3.9e+18, "conduction_bottom_at": "Γ", "distance_to_the_next_conduction_band_eV": 2.06, "hole_mass_mₑ": 0.82, "hole_masses_by_direction_mₑ": {"in the ab plane": 0.68, "along c": 1.4}, "hole_density_of_states_mass_mₑ": 1.4, "effective_density_of_valence_states_at_300_K_per_cm3": 4.4e+19, "valence_top_at": "R", "distance_to_the_next_valence_band_eV": 0.98}, "ground_state": {"method": "r²SCAN", "program": "our DFT code", "energy_above_hull_meV_per_atom": 0, "magnetic_order_without_4f_moments": "none"}, "run_times": {"this_property": ["Our DFT code, r²SCAN single point with band energies, 4 runs (8 atoms, 72 k-points): from 6 s (bands at 56 k-points) to 17 s (bands at 230 k-points) on 4 vCPUs (Intel Xeon), summing to 49 s.", "Our DFT code, r²SCAN single point with band energies, 2 runs (8 atoms, 72 k-points, bands at 320 k-points): 4 s each on 16 vCPUs (AMD EPYC).", "BoltzTraP2, band interpolation and Boltzmann transport (8 atoms, 2 bands, 482 irreducible k-points): 16 s on 4 vCPUs (AMD EPYC).", "Together these used 6.5 vCPU-minutes."]}}